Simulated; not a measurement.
{"formula": "Ti6SnN", "space_group": "R-3m", "property": "orbital make-up of the electronic states", "method": {"name": "r²SCAN, with Löwdin's projections of the states", "program": "our DFT code", "known_error": "In our tests on 61 crystals, our DFT code and VASP agreed within 0.05 eV on a centre and 1 point on a share nine times in ten, but another choice of orbitals often changes a share by 10 to 60% of itself, and typically moves a centre by 0.1 eV, or by 0.3 for an early metal's d and 0.7 for a metal's p."}, "notes": ["Our DFT code projects the states on free atoms' orbitals, made orthogonal by Löwdin's method, and our own script averages over energy, so counts and shares are approximate.", "A shell's centre is the mean energy of the middle 80% of its filled states, over all its element's atoms, and its marks are the means around their 10% and 90% points. Its count includes its share of the bonds, so a formally empty shell has one too.", "What a shell has below the lowest energy that is counted, as in the 2s bands of N, O and F, is left out, so its count can be short.", "Energies are from the Fermi level, and states are counted down to −12 eV, or −17 for Sn 5s. A shell may have gaps between its marks, so its centre is a mean and needn't be a level. Weight in a distant band can pull a mark far out, and the centre too.", "Densities of states are of both spins, and are converged to about 5%, except beside narrow peaks and in dips. Those at the Fermi level are averaged over about 0.1 eV, so beside a steep edge they take in its tail.", "The rest of the states lies in shells that aren't named, such as most elements' outer s, or in no orbital, as between the atoms. Most metals' empty p shells aren't projected on, so their neighbours' counts and shares take in part of that weight.", "These states are calculated without spin–orbit coupling, which would split Sn 5p."], "values": {"filled_shells": {"Ti 3d": {"electrons_per_atom": 2.9, "centre_eV": -1.47, "lower_mark_eV": -4.5, "upper_mark_eV": -0.5}, "Sn 5s": {"electrons_per_atom": 1.3, "centre_eV": -8.46, "lower_mark_eV": -8.9, "upper_mark_eV": -5.9}, "Sn 5p": {"electrons_per_atom": 3.3, "centre_eV": -3.12, "lower_mark_eV": -4.7, "upper_mark_eV": -1.5}, "N 2p": {"electrons_per_atom": 4.2, "centre_eV": -5.66, "lower_mark_eV": -6.0, "upper_mark_eV": -3.7}}, "states_at_the_fermi_level_per_eV_per_atom": 0.46, "mean_states_per_eV_per_atom_in_ranges_from_the_fermi_level": {"−1.5 to 0 eV": 0.99, "−0.3 to 0 eV": 0.41, "0 to 0.3 eV": 0.7, "0 to 1.5 eV": 1.21}, "shares_at_the_fermi_level_percent": {"Ti 3d": 93, "Sn 5p": 1, "N 2p": 1, "the rest": 4}, "states_at_the_fermi_level_per_eV_per_atom_of_its_element": {"Ti 3d": 0.57, "Sn 5s": 0.004, "Sn 5p": 0.051, "N 2p": 0.031}}, "structure": {"cell": {"a": 8.018, "c": 6.933}, "sites": [["Ti", "18h", 0.128, 0.872, 0.6495], ["Sn", "3a", 0, 0, 0], ["N", "3b", 0, 0, 0.5]], "relaxed_in": "r²SCAN", "starting_structure": "a calculated one from the Alexandria database"}, "ground_state": {"method": "r²SCAN", "program": "our DFT code", "energy_above_hull_meV_per_atom": 66, "magnetic_order": "none"}, "notes_on_the_results": {"notes": ["Within 1.5 eV of the Fermi level the density of states, per eV and atom and averaged over about 0.1 eV, is highest (1.97) at +1.35 eV. Within 1.5 eV of the Fermi level it is lowest (0.38) at −0.10 eV."]}, "run_times": {"this_property": ["Our DFT code, r²SCAN single point with density of states (8 atoms, 7×7×7 k-mesh, 14×14×14 k-mesh for the density of states): 10 s on 16 vCPUs (AMD EPYC)."]}}